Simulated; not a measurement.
{"material": "amorphous SiO₂/largely crystalline HfO₂ with an oxide layer of 50% Al and 50% B", "family": "dipole layers between amorphous silica and largely crystalline hafnia", "design": {"dopant": "Al", "codopant": "B", "share": 50}, "added_cations_1e14_per_cm2": {"Al": 3.63, "B": 3.63}, "method": "Learned potentials made this structure. NEP89 quenched the two films, and PET-MAD relaxed them, and then, with every mass set to 25 u, melted the middle of the stack at 5000 K, held it at 3200 K for 4.5 ps, cooled it to 1400 K in 9 ps and then to 100 K, and relaxed it. r²SCAN at 500 eV (PAW, Γ point, dipole correction) then relaxed it for up to 12 steps, towards 0.12 eV/Å. Atoms tagged 0 stayed where the potentials put them, and those tagged 2 moved as one body. The undoped stacks' and crystalline oxides' values were calculated beforehand in the DFT code, with the same PAW files. A threshold shift is the vacuum step of a blank, which is the same stack with a layer of HfO₂, less this stack's.", "check_against_measurements": "This method missed its check: for six elements, differences between mean shifts were 0.32 V off, where 0.25 was allowed and predicting no change gives 0.44. That supports a large change's direction, and not its size. The other quantities are unchecked. Measured with Al alone, in other stacks: +40 mV for each 10¹⁴/cm² (Suarez-Segovia et al., IEEE Electron Device Letters), and +0.12 V for 0.56 nm of its oxide (Zheng et al., IEEE Transactions on Electron Devices, 2022). No measured shift was compared for B.", "limits": "There is no silicon channel, gate metal or fixed charge, and the layer was put at the interface by hand. The potentials have no explicit long-range electrostatics. PET-MAD's energies favour large dipoles more than r²SCAN's do, so it probably exaggerates differences between layers. The slab's free faces can set its gap. The melt's height is fixed by an assumed volume for each oxide, which the added thickness mostly repeats.", "note": "This is one small glass. Its step scatters from glass to glass by 0.6 to 1.2 V, depending on the layer, so only the mean of many is a prediction. A state's shares are as the DFT code divides it among the atoms, and another division would give other shares.", "zero_of_the_shifts": "The blank only adds HfO₂ to HfO₂, which should shift nothing, yet its vacuum step lies 0.26 ± 0.05 V from that of the stack with no layer, for an unknown cause. So the zero of these shifts is unsure by about that much, and those from the blank were mostly more negative than the measured ones.", "threshold_shift_of_all_cells_V": {"mean": 0.003, "standard_error": 0.094, "cells": 128, "mean_from_the_stack_with_no_layer": 0.268}, "r2SCAN": {"vacuum_step_hafnia_less_silica_eV": -1.728, "slab_gap_eV": 4.269, "highest_filled_state_shares": {"Si": 0.0, "O": 0.96, "Hf": 0.04, "B": 0.0, "Al": 0.0}, "lowest_empty_state_shares": {"Si": 0.0, "O": 0.39, "Hf": 0.61, "B": 0.0, "Al": 0.0}, "threshold_shift_V": 0.335, "largest_force_left_eV_per_angstrom": 0.105, "dopants": {"Al": {"effective_coordination_number": 4.1, "oxygen_bond_angstrom": 1.809, "share_of_its_oxygens_on_Si": 0.06, "share_of_its_oxygens_on_Hf": 0.75}, "B": {"effective_coordination_number": 2.93, "oxygen_bond_angstrom": 1.372, "share_of_its_oxygens_on_Si": 0.09, "share_of_its_oxygens_on_Hf": 0.55}}, "Si_O_Si_bridges": 47, "oxygens_on_one_Si": 2, "O_O_bonds": 0}, "structure_from_the_learned_potentials": {"cell_angstrom": [10.5, 10.5, 29.0], "elements": "Si O O O O O O O O O Si Si O Si O O O O O Si O O Si Si Si O O Si O O O O O Si Si Si Si O O O Si O Si O O Si O Si O O O O O O O Si Si O O Si O Si Si O O Si O O O O O Si Hf Hf O Hf Hf O O O Hf O Hf O O O O O O O O O O O Hf Hf O O O O O O O O O O O Hf O O O Hf O Hf Hf O Hf O O Hf O Hf Hf O O Hf O O Hf O O Hf Hf O Hf O O O Hf O Hf O O Hf O O O B Al B Al O O B O O O Al O O O Al B O", "tags": "01001000000011111010000110011010001111010101011010101011001001100001111011121212221222222221112211222112122112121211121212221112211121211112122111111111111111111111", "positions_angstrom": [[1.001, 0.464, 6.41], [0.779, 9.148, 10.138], [0.733, 9.462, 5.783], [10.414, 1.648, 6.068], [2.712, 8.874, 11.964], [9.079, 9.995, 8.747], [3.467, 5.588, 7.622], [7.79, 6.24, 5.422], [2.524, 7.428, 5.797], [0.857, 7.606, 7.735], [3.625, 1.691, 6.874], [9.263, 5.832, 6.005], [9.144, 2.182, 12.392], [4.163, 9.502, 11.706], [6.252, 1.973, 12.507], [7.401, 4.172, 12.236], [7.498, 6.719, 11.592], [1.061, 4.887, 7.972], [1.149, 1.724, 12.961], [0.24, 6.236, 8.365], [2.949, 3.075, 7.36], [9.174, 3.035, 8.102], [0.988, 7.881, 6.132], [8.179, 5.291, 11.383], [2.427, 3.851, 11.234], [4.939, 6.402, 5.474], [7.831, 2.153, 6.044], [0.154, 1.988, 11.727], [0.316, 6.313, 9.951], [4.55, 7.909, 7.554], [4.896, 1.801, 10.282], [6.599, 3.22, 8.102], [0.977, 0.293, 8.016], [2.572, 4.368, 8.234], [7.633, 2.604, 11.906], [0.072, 10.372, 9.312], [0.543, 5.996, 11.52], [7.38, 9.063, 10.589], [10.41, 6.859, 5.412], [5.354, 8.466, 12.143], [3.802, 6.824, 6.589], [7.721, 2.344, 10.302], [9.294, 2.764, 6.478], [8.119, 4.828, 9.812], [5.089, 1.95, 6.206], [6.451, 7.831, 11.1], [3.002, 4.17, 9.761], [7.906, 3.385, 9.079], [0.969, 3.175, 10.967], [3.947, 0.714, 8.107], [1.758, 10.209, 15.512], [9.305, 6.053, 7.629], [10.432, 0.993, 10.461], [6.349, 5.993, 7.584], [1.945, 5.261, 11.911], [4.727, 1.884, 11.889], [7.565, 9.588, 9.078], [6.233, 4.165, 5.647], [0.597, 7.427, 12.231], [6.339, 5.727, 5.977], [6.504, 0.295, 8.852], [4.971, 0.522, 9.307], [1.122, 8.841, 11.69], [2.498, 0.951, 5.962], [7.126, 8.416, 8.059], [6.422, 2.822, 6.515], [9.533, 4.225, 5.752], [9.69, 5.258, 11.981], [5.639, 7.164, 9.865], [3.594, 3.057, 12.055], [4.408, 9.744, 10.126], [5.906, 7.376, 8.289], [0.504, 2.402, 17.67], [8.743, 3.862, 19.362], [8.936, 8.687, 18.1], [8.791, 7.07, 23.159], [4.84, 6.09, 17.7], [1.787, 8.325, 21.575], [8.764, 8.472, 15.624], [1.79, 0.35, 21.77], [3.54, 9.737, 22.058], [5.29, 8.325, 21.577], [7.099, 8.484, 16.97], [0.043, 5.921, 23.583], [3.54, 3.114, 23.53], [8.79, 5.598, 21.773], [0.04, 8.36, 23.532], [5.288, 3.074, 21.573], [7.036, 3.113, 23.529], [7.039, 8.363, 23.534], [3.541, 0.674, 23.583], [3.297, 9.433, 19.796], [3.991, 3.678, 14.663], [0.37, 9.861, 12.684], [3.54, 4.486, 22.058], [0.04, 9.735, 22.061], [7.157, 2.084, 16.205], [3.61, 4.271, 19.96], [0.041, 3.112, 23.528], [7.039, 0.673, 23.588], [1.79, 3.075, 21.574], [7.216, 9.834, 20.043], [6.092, 7.612, 18.553], [3.541, 5.923, 23.586], [3.202, 6.624, 18.555], [8.789, 8.325, 21.577], [5.292, 0.349, 21.769], [8.809, 0.256, 19.097], [8.639, 5.844, 18.794], [5.289, 5.6, 21.77], [3.704, 5.465, 16.066], [7.04, 9.736, 22.063], [10.449, 9.589, 19.945], [1.792, 7.07, 23.157], [5.316, 2.995, 19.469], [9.989, 0.205, 14.643], [5.295, 9.612, 19.258], [8.789, 0.349, 21.774], [9.864, 0.585, 17.279], [5.291, 1.82, 23.157], [6.872, 7.362, 14.004], [8.79, 1.821, 23.158], [5.29, 7.07, 23.159], [7.038, 5.924, 23.583], [1.422, 2.396, 15.727], [2.966, 10.388, 17.155], [1.45, 9.067, 17.754], [0.041, 0.673, 23.584], [1.791, 1.822, 23.157], [0.739, 7.078, 19.476], [2.238, 1.496, 18.047], [1.937, 5.257, 19.336], [7.039, 4.486, 22.058], [4.636, 9.351, 17.342], [0.041, 4.486, 22.058], [4.942, 1.108, 19.14], [6.866, 4.284, 19.986], [5.999, 6.853, 16.117], [9.298, 7.425, 19.632], [1.793, 5.6, 21.767], [10.402, 9.464, 16.385], [3.536, 8.364, 23.529], [8.789, 3.075, 21.575], [3.31, 3.174, 16.441], [6.937, 10.35, 17.723], [5.182, 5.708, 14.169], [9.015, 3.328, 17.267], [9.739, 10.062, 13.416], [7.597, 8.899, 14.26], [7.841, 2.539, 17.248], [6.049, 0.7, 16.317], [7.431, 2.269, 18.594], [6.488, 9.767, 15.32], [6.017, 6.649, 14.715], [4.334, 1.345, 16.273], [1.74, 4.086, 17.721], [8.531, 9.647, 13.05], [1.087, 1.11, 14.551], [4.909, 3.989, 17.729], [0.108, 4.487, 19.947], [9.907, 1.964, 19.35], [1.623, 8.698, 19.57], [4.287, 4.981, 14.895], [4.199, 0.446, 12.469]]}, "structure_after_r2SCAN": {"cell_angstrom": [10.5, 10.5, 29.0], "elements": "Si O O O O O O O O O Si Si O Si O O O O O Si O O Si Si Si O O Si O O O O O Si Si Si Si O O O Si O Si O O Si O Si O O O O O O O Si Si O O Si O Si Si O O Si O O O O O Si Hf Hf O Hf Hf O O O Hf O Hf O O O O O O O O O O O Hf Hf O O O O O O O O O O O Hf O O O Hf O Hf Hf O Hf O O Hf O Hf Hf O O Hf O O Hf O O Hf Hf O Hf O O O Hf O Hf O O Hf O O O B Al B Al O O B O O O Al O O O Al B O", "tags": "01001000000011111010000110011010001111010101011010101011001001100001111011121212221222222221112211222112122112121211121212221112211121211112122111111111111111111111", "positions_angstrom": [[1.001, 0.464, 6.41], [0.742, 9.114, 10.135], [0.733, 9.462, 5.783], [10.414, 1.648, 6.068], [2.557, 9.091, 12.036], [9.079, 9.995, 8.747], [3.467, 5.588, 7.622], [7.79, 6.24, 5.422], [2.524, 7.428, 5.797], [0.857, 7.606, 7.735], [3.625, 1.691, 6.874], [9.263, 5.832, 6.005], [9.122, 2.037, 12.472], [4.081, 9.538, 11.729], [6.289, 1.944, 12.507], [7.457, 4.128, 12.28], [7.404, 6.698, 11.702], [1.061, 4.887, 7.972], [1.027, 1.299, 13.188], [0.24, 6.236, 8.365], [2.949, 3.075, 7.36], [9.174, 3.035, 8.102], [0.988, 7.881, 6.132], [8.144, 5.295, 11.413], [2.443, 3.796, 11.304], [4.939, 6.402, 5.474], [7.831, 2.153, 6.044], [0.16, 1.77, 11.903], [0.306, 6.32, 9.951], [4.55, 7.909, 7.554], [4.901, 1.799, 10.295], [6.599, 3.22, 8.102], [0.977, 0.293, 8.016], [2.572, 4.368, 8.234], [7.675, 2.566, 11.923], [0.076, 10.362, 9.316], [0.552, 5.985, 11.512], [7.364, 9.046, 10.592], [10.41, 6.859, 5.412], [5.262, 8.459, 12.141], [3.802, 6.824, 6.589], [7.777, 2.346, 10.314], [9.294, 2.764, 6.478], [8.069, 4.835, 9.837], [5.089, 1.95, 6.206], [6.41, 7.838, 11.128], [2.899, 4.063, 9.774], [7.906, 3.385, 9.079], [1.038, 3.006, 11.325], [3.947, 0.714, 8.107], [1.387, 9.889, 15.856], [9.305, 6.053, 7.629], [10.482, 0.97, 10.486], [6.349, 5.993, 7.584], [1.945, 5.238, 11.882], [4.768, 1.886, 11.907], [7.565, 9.588, 9.078], [6.233, 4.165, 5.647], [0.681, 7.385, 12.268], [6.339, 5.727, 5.977], [6.504, 0.295, 8.852], [4.962, 0.519, 9.317], [0.979, 8.858, 11.716], [2.498, 0.951, 5.962], [7.126, 8.416, 8.059], [6.422, 2.822, 6.515], [9.533, 4.225, 5.752], [9.673, 5.295, 11.972], [5.645, 7.161, 9.866], [3.68, 3.096, 12.109], [4.357, 9.76, 10.147], [5.906, 7.376, 8.289], [-0.002, 2.036, 17.942], [8.261, 3.474, 19.721], [8.435, 8.312, 18.416], [8.293, 6.667, 23.52], [4.376, 5.709, 18.008], [1.289, 7.921, 21.936], [8.306, 8.148, 15.908], [1.292, -0.054, 22.131], [3.042, 9.333, 22.42], [4.792, 7.921, 21.938], [6.633, 8.122, 17.259], [-0.455, 5.517, 23.944], [3.042, 2.71, 23.891], [8.292, 5.194, 22.134], [-0.458, 7.957, 23.893], [4.79, 2.67, 21.935], [6.538, 2.709, 23.89], [6.541, 7.959, 23.896], [3.043, 0.27, 23.944], [2.789, 9.041, 20.116], [3.483, 3.283, 14.974], [-0.156, 9.672, 12.54], [3.042, 4.082, 22.42], [-0.458, 9.332, 22.422], [6.662, 1.735, 16.543], [3.093, 3.854, 20.319], [-0.458, 2.708, 23.889], [6.541, 0.27, 23.949], [1.292, 2.672, 21.935], [6.734, 9.443, 20.388], [5.632, 7.239, 18.857], [3.043, 5.519, 23.947], [2.743, 6.201, 18.885], [8.291, 7.921, 21.938], [4.794, -0.054, 22.13], [8.287, -0.129, 19.354], [8.168, 5.461, 19.178], [4.791, 5.196, 22.131], [3.261, 5.072, 16.385], [6.541, 9.332, 22.424], [9.947, 9.182, 20.291], [1.293, 6.666, 23.518], [4.792, 2.606, 19.833], [9.746, -0.261, 14.748], [4.816, 9.21, 19.595], [8.291, -0.055, 22.135], [9.371, 0.206, 17.508], [4.792, 1.417, 23.518], [6.348, 7.04, 14.263], [8.292, 1.417, 23.52], [4.791, 6.667, 23.52], [6.54, 5.52, 23.944], [0.928, 2.041, 16.005], [2.51, 10.025, 17.545], [0.943, 8.727, 18.079], [-0.458, 0.269, 23.945], [1.293, 1.418, 23.518], [0.245, 6.693, 19.81], [1.762, 1.183, 18.333], [1.436, 4.866, 19.671], [6.54, 4.083, 22.42], [4.184, 8.976, 17.669], [-0.457, 4.082, 22.419], [4.446, 0.709, 19.483], [6.368, 3.861, 20.339], [5.56, 6.474, 16.411], [8.796, 7.079, 19.966], [1.295, 5.196, 22.128], [9.983, 9.11, 16.617], [3.038, 7.96, 23.89], [8.291, 2.671, 21.936], [2.826, 2.801, 16.781], [6.467, 9.976, 18.041], [4.75, 5.288, 14.492], [8.51, 2.98, 17.613], [9.368, 9.698, 13.498], [7.151, 8.552, 14.525], [7.351, 2.173, 17.588], [5.578, 0.335, 16.634], [6.968, 1.851, 18.933], [6.052, 9.434, 15.612], [5.556, 6.277, 15.004], [3.868, 0.978, 16.632], [1.229, 3.728, 18.039], [8.133, 9.238, 13.304], [0.772, 0.753, 14.796], [4.419, 3.603, 18.088], [-0.376, 4.077, 20.304], [9.433, 1.549, 19.628], [1.102, 8.322, 19.898], [3.836, 4.575, 15.209], [4.226, 0.465, 12.491]]}, "run_times": ["melt and quench of 2 cells with the learned potential PET-MAD, 64 runs (164 atoms): 2,103 to 6,297 s each on 4 vCPUs (AMD EPYC, Intel Xeon).", "r²SCAN relaxation, 128 runs (164 atoms): 118 to 925 s each on 16 vCPUs (AMD EPYC, Intel Xeon).", "HSE06 single point, 4 runs (164 atoms): 369 to 558 s each on 16 vCPUs (AMD EPYC)."]}